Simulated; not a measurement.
{"formula": "Cu2Al2Te3Se", "space_group": "C2", "property": "point defect", "of": {"defect": "Mg on Al's site"}, "method": {"name": "HSE06 supercell at one k-point, with the atoms held where r²SCAN+rVV10 left them after a search in PBEsol, and corrected for its size", "program": "VASP 6.6.1, with our DFT code for the band gap and the permittivities, and pydefect 0.10.1 for the correction", "known_error": "Only two deep acceptors' levels were checked, which were 0.06 and 0.13 eV deeper than measured."}, "notes": ["Charges from +1 to −1 were calculated, in a supercell of 48 atoms whose images lie 11.0 Å apart. There, at one mean-value k-point, away from Γ, VASP relaxed seven defect structures with PBEsol, and then, with r²SCAN+rVV10, the best at each charge that the defect held. A relaxation stops, often at its first step in the second functional, once it is predicted to gain under 4 meV more in the first or 8 meV in the second, and that gain is counted. One that runs out of steps may have up to 50 meV left. The size correction (after Kumagai and Oba) uses a static permittivity of 9.7 to 10.1 by axis.", "Only the nearest neighbours are listed, so longer bonds may be left out.", "A shallow level's depth isn't the hybrid's own, since the model takes its mass and permittivity from the study in r²SCAN.", "The remaining notes are on the crystal's structure and ground state.", "r²SCAN+rVV10 puts Cu's and Ag's filled d levels too high, so such a compound's gap is typically 0.6 to 1.1 eV too narrow, and can close."], "caution": "Some of these results are doubtful; see the notes after them.", "values": {"host_band_gap_eV": 2.05, "stable_charges": [0, -1], "transition_levels": [{"charges": "0/-1", "above_valence_band_eV": 0.06, "below_conduction_band_eV": 1.99, "kind": "shallow acceptor"}]}, "structure": {"cell": {"a": 13.076, "b": 5.901, "c": 5.909, "beta": 116.39}, "sites": [["Cu", "4c", 0.1195, 0, 0.8569], ["Al", "4c", 0.1204, 0.474, 0.3827], ["Te", "2a", 0, 0.7421, 0], ["Te", "4c", 0.2498, 0.7359, 0.7594], ["Se", "2b", 0, 0.236, 0.5]], "relaxed_in": "r²SCAN+rVV10", "starting_structure": "a calculated one from the Open Quantum Materials Database"}, "ground_state": {"method": "r²SCAN+rVV10", "program": "our DFT code", "energy_above_hull_meV_per_atom": 13, "magnetic_order": "none"}, "notes_on_the_results": {"notes": ["VASP then ran HSE06 on two of the defect's structures and on the perfect cell, with the atoms held. Those are the states that were stable in r²SCAN or might become so, and the hybrid hasn't tested any other charge. The valence-band top is the perfect cell's highest level, moved by r²SCAN's step from its k-point to the true top, and the gap of 2.0 eV is HSE06's by our DFT code. These values leave out spin–orbit coupling, which narrows the ground state's gap by 0.10 eV.", "As the Fermi level rises through the gap, the defect's charge goes from 0 to −1. (0/−1) is shallow: no deeper state of its hole was found, and a hydrogen-like model with a calculated band mass of 0.43 free-electron masses binds it by roughly 0.06 eV. No positive state was found to be stable in the gap.", "Counting from the valence-band top, the study from r²SCAN+rVV10's energies, in the same gap, has (0/−1) shallow, about 0.06 eV from the valence-band top by a hydrogen-like model.", "At a charge of −1, it has 1 Se at 2.53 Å and 3 Te at 2.73 Å, where Al had 1 Se at 2.43 Å and 3 Te at 2.62 Å.", "In HSE06 some of the charge is in a band at a charge of 0, so that state is left out.", "These further numbers aren't settled. A state at a charge of 0 isn't counted, since some of the charge is in a band. If it is counted, then by HSE06's own states, at 0 and −1, (0/−1) lies 0.12 eV above the valence-band top. The energy of so spread a hole depends on the cell. At its one k-point, the perfect crystal's highest filled level lies 0.20 eV below the valence-band top, and the hole gains up to 0.11 eV by exchange with itself."]}, "run_times": {"this_property": ["Our DFT code, r²SCAN single point, 2 runs (8 atoms): 12 s (48 k-points) and 21 s (200 k-points) on 4 vCPUs (AMD EPYC).", "Our DFT code, r²SCAN single point with band energies, 3 runs (8 atoms): from 11 s (48 k-points, bands at 20 k-points) to 24 s (48 k-points, bands at 106 k-points) on 4 vCPUs (AMD EPYC), summing to 57 s.", "Our DFT code, HSE06 single point with band energies (8 atoms, 75 k-points, bands at 3 k-points): 2.0 min on 16 vCPUs (AMD EPYC).", "Our DFT code, r²SCAN DFPT Γ-point phonons, permittivity and Born charges with their ground state (8 atoms, 128 k-points, further k-points of its own for the field's response): 1.7 min on 16 vCPUs (AMD EPYC).", "pydefect, finite-size charge corrections, 7 runs: 2 to 3 s each on 4 vCPUs, summing to 16 s.", "Its runs, timed or not, include those on the perfect crystal, and the semilocal search for the defect's structures."]}}